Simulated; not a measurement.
{"formula": "Mn2ZnAs2", "space_group": "C2", "property": "the band gap as a Kohn–Sham gap plus an explicit derivative discontinuity", "method": {"name": "the GLLB-SC potential, starting from the crystal as relaxed in r²SCAN", "program": "GPAW 26.7.0", "run_in": "GLLB-SC", "in_general": "Kuisma and colleagues' potential (2010) models exact exchange, and jumps when an electron is added. It runs self-consistently on the ground state's structure, in any antiferromagnetic order, without spin–orbit coupling. Against measured gaps (Tran and Blaha's list, 2017), at measured cells, ours err by 0.35 eV without bias for 29 common s–p semiconductors. They average 0.8 eV too high for 19 wide-gap insulators, and 0.9 too low for four copper(I) compounds. GPAW gives the levels and the discontinuity, and our own scripts find the band edges. Any check in JDFTx uses pseudopotentials from an atomic solver of our own, since it can't read GPAW's files.", "caveats": ["GLLB-SC is erratic for antiferromagnets. In our tests Fe₂O₃'s gap lay 2.8 eV over the measured one, and those of MnO, Cr₂O₃, CoO and NiO 0.3 to 1.3 under.", "This follows a structure of 1991, with all the Zn in octahedra. The real crystal may have Zn and Mn mixed."]}, "notes": ["GLLB-SC is erratic for antiferromagnets. In our tests Fe₂O₃'s gap lay 2.8 eV over the measured one, and those of MnO, Cr₂O₃, CoO and NiO 0.3 to 1.3 under. Where a second program found a gap too, that differed from GPAW's by up to 0.9 eV."], "structure": {"cell": {"a": 6.626, "b": 4.449, "c": 6.719, "beta": 100.05}, "sites": [["Mn", "4c", 0.1672, 0, 0.3729], ["Zn", "2a", 0, 0.2421, 0], ["As", "4c", 0.2207, 0.013, 0.7603]], "relaxed_in": "r²SCAN", "starting_structure": "a calculated one from the Materials Project"}, "values": {"band_gap_in_GLLB-SC_in_eV": 0.94, "excess_of_the_least_direct_gap_over_the_band_gap_in_GLLB-SC_in_eV": 0.15}, "notes_on_the_results": {"notes": ["Band gap in GLLB-SC, by GPAW, on the structure and in the magnetic order that r²SCAN gave: 0.94 eV, indirect. The least direct gap is 1.10 eV. That is in the zone of the magnetic cell, which is twice as large as the crystal's primitive cell and folds its bands. It began from free atoms with the ground state's moments, so a shell that has a choice of orbitals may have filled others than the ground state's.", "The Kohn–Sham levels lie 0.66 eV apart, and the derivative discontinuity raises the empty ones by 0.28 eV.", "Band gap in r²SCAN itself, by our DFT code in the ground state: 0.62 eV, indirect.", "Moments within atomic spheres in GLLB-SC: Mn 4.51 μB (r²SCAN has 3.95)."], "on_the_method": {"caveats": ["The least direct gap is 1.10 eV. That is in the zone of the magnetic cell, which is twice as large as the crystal's primitive cell and folds its bands. It began from free atoms with the ground state's moments, so a shell that has a choice of orbitals may have filled others than the ground state's."]}}, "run_times": {"this_calculation": ["GPAW, GLLB-SC ground state and band-edge search (10 atoms, 120 k-points, spin-polarised): 15 min on 16 vCPUs (AMD EPYC)."]}}